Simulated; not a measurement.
{"formula": "K2CoCl2F2", "space_group": "C2/m", "property": "refractive index and optical absorption", "method": {"name": "r²SCAN+U by independent particles, moved to HSE06's gap, without excitons, local fields, phonons or spin–orbit coupling", "program": "dft", "known_error": "We have no test on magnets, and in our tests on 54 other crystals with direct gaps over 1.2 eV, it missed the refractive index measured below the gap by 3% on average."}, "notes": ["In a magnet one shift for all transitions is crude, and those within an ion's own shell, which colour many such crystals, are missing.", "The onsets share the error of HSE06's gap. In our tests on 44 magnetic insulators of 3d metals, HSE06 missed the measured gap, mostly an edge of absorption, by 0.7 eV on average, and was usually too wide.", "Coordinates of k are in the reciprocal axes of the conventional cell.", "The remaining notes are on the crystal's structure and ground state.", "In our tests on five chlorides and bromides, the gap in r²SCAN with a U was up to 1.5 eV too narrow. We have tested no fluoride, whose gap may be several eV too narrow.", "r²SCAN+U can choose the wrong magnetic order, or give one to a crystal that really has none."], "caution": "Some of these results are doubtful; see the notes after them.", "values": {"refractive_index_at_long_wavelengths": 1.59, "electronic_permittivity": 2.52, "refractive_index_at_589_nm": 1.6, "refractive_index_at_589_nm_by_polarisation": {"at 15° from a": 1.57, "at 16° from c": 1.61, "along b": 1.63}, "birefringence_at_long_wavelengths": 0.056, "birefringence_at_589_nm": 0.061, "abbe_number": 53, "onset_of_direct_absorption_at_1_per_μm_eV": 5.89, "onset_above_band_gap_eV": 1.11, "onset_of_direct_absorption_at_10_per_μm_eV": 6.64, "direct_absorption_at_589_nm_per_μm": 0, "efficiency_of_an_ideal_solar_cell_0.5_μm_thick_by_direct_absorption_percent": 0.0}, "structure": {"cell": {"a": 12.495, "b": 3.826, "c": 7.046, "beta": 121.01}, "sites": [["K", "4i", 0.1808, 0, 0.7146], ["Co", "2a", 0, 0, 0], ["Cl", "4i", 0.4541, 0, 0.7226], ["F", "4i", 0.1715, 0, 0.0749]], "relaxed_in": "r²SCAN+U (U = 2.3 eV on Co)", "starting_structure": "a calculated one from the Alexandria database"}, "ground_state": {"method": "r²SCAN+U", "program": "dft", "energy_above_hull_meV_per_atom": 40, "magnetic_order": "ferromagnetic", "kind_of_order_is_decided_in_this_method": false}, "notes_on_the_results": {"notes": ["Every transition is moved up by 1.16 eV, which makes the least direct gap 4.78 eV, as in HSE06. That is also its band gap.", "The transition across r²SCAN+U's least direct gap, at the zone-boundary point k = (0.5, 0.5, 0), is forbidden or nearly so: its Kane energy 2|p|²/m is under 0.01 eV. No transition at that point up to 3.0 eV higher has a mean Kane energy of 1 eV.", "Direct absorption that is under 1 per μm, but can still matter in a thick piece, begins at the least direct gap of 4.78 eV.", "Some polarisation reaches 1 per μm at 5.48 eV, but from 5.63 to 5.86 eV none does, and only at 6.01 eV do they all. The first polarisation lies along b and the last along b, 0° apart. In between, the strongest absorption falls back to 0.24 per μm, at 5.83 eV.", "Up to 12 eV, the mean ε₂, smoothed by 0.1 eV, has 5 peaks, of which the lowest in energy and the most prominent are 1.2 at 6.9 eV, 1.9 at 8.8 eV, 3.1 at 10.7 eV and 3.2 at 11.4 eV.", "A weaker band lies below the main absorption, and the onset at 1 per μm may be either's.", "The remaining notes are on the crystal's structure and ground state.", "The magnetic order is undecided, since the lowest states are too close to rank with confidence."]}, "run_times": {"this_property": ["HSE06 single point with band energies (7 atoms, 45 k-points, bands at 7 k-points, spin-polarised): 40 s on 16 vCPUs (Intel Xeon).", "r²SCAN+U single point with independent-particle optics (7 atoms, 300 k-points, 67 bands, k·p interpolation between the k-points, spin-polarised): 35 s on 16 vCPUs (Intel Xeon).", "r²SCAN+U single point with independent-particle optics (7 atoms, 300 k-points, 1 k-point for the optics, 21 empty bands, spin-polarised): 14 s on 16 vCPUs (AMD EPYC).", "Together these used 24 vCPU-minutes."]}}